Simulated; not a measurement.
{"formula": "Mg30FeCrO32", "space_group": "Pmmm", "property": "barrier to an ion's migration", "of": {"ion": "Mg", "charge": 2, "mechanism": "interstitial", "path": "the easiest"}, "method": {"name": "a search for hops in the learned potential PET-OMat, which gave no path to be calculated in r²SCAN+U (U = 2.5 eV on Fe and 1 eV on Cr)", "program": "UPET 0.3.1 and ASE 3.30", "known_error": "For insulators' own interstitials we have compared only four barriers with measurements, and plain r²SCAN was 0.2 to 0.4 eV too low for F in three fluorites, and 0.06 for Ag in AgBr; none of those tests was on a magnet."}, "notes": ["Within one search, any second potential only recalculates the energies, with no atom moved, and its figures aren't given here.", "The remaining notes are on the crystal's structure and ground state.", "In our tests on oxides, the gap in r²SCAN with a U missed measured ones by 0.5 eV on average, and was about as often too wide as too narrow.", "r²SCAN+U can choose the wrong magnetic order, or give one to a crystal that really has none.", "With a U, an order of the d orbitals can distort a crystal far more than it really does."], "caution": "The crystal's structure or ground state is in some doubt; see the notes after the results.", "structure": {"cell": {"a": 8.384, "b": 8.439, "c": 8.48}, "sites": [["Mg", "1a", 0, 0, 0], ["Mg", "1b", 0.5, 0, 0], ["Mg", "1c", 0, 0, 0.5], ["Mg", "1d", 0.5, 0, 0.5], ["Mg", "1e", 0, 0.5, 0], ["Mg", "1h", 0.5, 0.5, 0.5], ["Mg", "4u", 0, 0.25, 0.2485], ["Mg", "4v", 0.5, 0.2504, 0.2498], ["Mg", "4w", 0.2501, 0, 0.25], ["Mg", "4x", 0.2492, 0.5, 0.2493], ["Mg", "4y", 0.2501, 0.2484, 0], ["Mg", "4z", 0.2501, 0.2485, 0.5], ["Fe", "1f", 0.5, 0.5, 0], ["Cr", "1g", 0, 0.5, 0.5], ["O", "2i", 0.2495, 0, 0], ["O", "2j", 0.2505, 0, 0.5], ["O", "2k", 0.2523, 0.5, 0], ["O", "2l", 0.2466, 0.5, 0.5], ["O", "2m", 0, 0.2482, 0], ["O", "2n", 0, 0.2448, 0.5], ["O", "2o", 0.5, 0.243, 0], ["O", "2p", 0.5, 0.2501, 0.5], ["O", "2q", 0, 0, 0.2497], ["O", "2r", 0, 0.5, 0.2364], ["O", "2s", 0.5, 0, 0.2511], ["O", "2t", 0.5, 0.5, 0.258], ["O", "8A", 0.25, 0.2505, 0.2501]], "relaxed_in": "r²SCAN+U (U = 2.5 eV on Fe and 1 eV on Cr)", "starting_structure": "a calculated one from the Materials Project"}, "values": {"barrier_eV": null}, "ground_state": {"method": "r²SCAN+U", "program": "dft", "energy_above_hull_meV_per_atom": 30, "magnetic_order": "ferrimagnetic"}, "notes_on_the_results": {"notes": ["No barrier is given, since in the learned potential PET-OMat the extra Mg takes a site of Cr and pushes that atom out, which would then move on in its place.", "The search ran in the learned potential PET-OMat, in a supercell of 64 atoms that repeats every 8.4 Å, with the crystal's lattice held. The interstitial and its saddles were then relaxed again in a cell of 256 atoms (14.6 Å), whose energies are given. The potential has no notion of charge.", "The interstitial can rest in several forms. The lowest turned up only along one of the paths, and is a pair of Mg atoms 4.80 Å apart that share one Mg10 site (1 atom of Cr has moved 2.6 Å). Form A, which is 0.15 eV lower, is at (0.46, 0.50, 0.04), with 3 O at 1.88 to 2.06 Å and 1 Fe at 2.16 Å (1 atom of Fe has moved 1.7 Å). Form B, which is 0.41 eV higher, is at (0.05, 0.45, 0.45), with 3 O at 1.86 to 1.91 Å and 1 Cr at 2.17 Å (1 atom of Cr has moved 1.4 Å). Those heights are against the first, which is the lowest in the cell of 64 atoms, but not in a larger one.", "Energies are counted from the interstitial's lowest form. The interstitial's lowest hops are one from form A to form A, of 0.92 Å, with its saddle at 0.31 eV (0.49 in the smaller cell); one from form B to form B, of 0.77 Å along a, at 0.68 eV (1.13 in the smaller cell); one from form B to form B, of 1.17 Å in the ab plane, at 0.69 eV (1.13 in the smaller cell); one from form B to form B, of 1.19 Å in the ac plane, at 0.94 eV (1.40 in the smaller cell); one from form B to form B, of 0.91 Å along c, at 0.94 eV (1.41 in the smaller cell). Of 16 candidate hops, 13 were followed to a saddle.", "As the potential relaxes them, without DFT, the hops that it followed to a saddle cross the crystal in the ac plane at 1.51 eV, which fails a check and may be far off. That figure doesn't count as a value. As the potential relaxes it, a form of the interstitial has equivalent places 0.7 Å apart, which the search counts as one. No saddle was sought for the step between them, so if the path needs that step, the barrier may be higher. Every barrier, place, length and energy here, but the perfect crystal's, comes from structures that the learned potential relaxed and DFT didn't.", "The remaining notes are on the crystal's structure and ground state.", "The crystal's relaxation began in space group P4/mmm with 64 atoms in the primitive cell, and didn't keep that symmetry.", "The lowest calculated mixture of competing phases rests on the fitted energy of Fe, with which that metal's compounds are usually off by 0.1 eV for each of its atoms, and seldom by over 0.3. Alloys and other metal-rich compounds of Fe are left out in r²SCAN+U, and one of them might lower the mixture."]}, "run_times": {"this_property": ["The learned potential PET-OMat, relaxations and nudged elastic bands for an interstitial's hops, then single points of the smaller cell in MACE-MPA-0 (65 atoms, at least 13 paths, minima and saddles relaxed again with 257 atoms): 3.0 h on 16 vCPUs (AMD EPYC)."]}}